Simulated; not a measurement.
{"formula": "MgZnSnF6", "space_group": "P312", "property": "refractive index and optical absorption", "method": {"name": "r²SCAN by independent particles, moved to HSE06's gap, without excitons, local fields, phonons or spin–orbit coupling", "program": "dft", "known_error": "In our tests on 54 crystals with direct gaps over 1.2 eV, it missed the refractive index measured below the gap by 3% on average, while Abbe numbers were about a quarter too high, and absorption near the edge was often only half the measured."}, "notes": ["The onsets rest on HSE06's gap, which is too narrow in such halides, and leave out excitons, which lower a real edge and so take back part of that error. In our tests on five, that gap lay from 1.5 eV under the measured edge of absorption to 0.3 above it.", "The remaining notes are on the crystal's structure and ground state.", "The gap of a halide in r²SCAN is typically 25 to 35% too narrow, by our tests."], "values": {"refractive_index_at_long_wavelengths": 1.63, "electronic_permittivity": 2.64, "refractive_index_at_589_nm": 1.65, "refractive_index_at_589_nm_by_polarisation": {"across c": 1.65, "along c": 1.66}, "birefringence_at_long_wavelengths": 0.002, "birefringence_at_589_nm": 0.002, "abbe_number": 31, "onset_of_direct_absorption_at_1_per_μm_eV": 5.28, "onset_above_band_gap_eV": 0.31, "onset_of_direct_absorption_at_10_per_μm_eV": 5.51, "direct_absorption_at_589_nm_per_μm": 0, "efficiency_of_an_ideal_solar_cell_0.5_μm_thick_by_direct_absorption_percent": 0.0}, "structure": {"cell": {"a": 5.294, "c": 5.104}, "sites": [["Mg", "1a", 0, 0, 0], ["Zn", "1c", "1/3", "2/3", 0], ["Sn", "1f", "2/3", "1/3", 0.5], ["F", "6l", 0.0284, 0.3273, 0.2137]], "relaxed_in": "r²SCAN", "starting_structure": "a calculated one from the Alexandria database"}, "ground_state": {"method": "r²SCAN", "program": "dft", "energy_above_hull_meV_per_atom": 57, "magnetic_order": "none"}, "notes_on_the_results": {"notes": ["Every transition is moved up by 0.90 eV, which makes the least direct gap 5.27 eV, as in HSE06. The band gap in HSE06 is 4.97 eV, and without phonons nothing is absorbed between the two.", "The transition across r²SCAN's least direct gap, at A, is allowed: its Kane energy 2|p|²/m is 2.72 eV, as a mean over polarisations (0.00 across c and 8.2 along c).", "Some polarisation reaches 1 per μm at 5.27 eV, and at 5.48 eV all of them do, a spread of 0.21 eV. By axis, it is first reached at 5.48 eV across c and 5.27 eV along c.", "Up to 12 eV, the mean ε₂, smoothed, has peaks of 3.2 at 6.1 eV, 3.7 at 6.8 eV, 1.9 at 8.9 eV and 1.8 at 10.4 eV."]}, "run_times": {"this_property": ["HSE06 single point with band energies (9 atoms, 4×4×4 k-mesh, bands at 2 k-points): 20 s on 16 vCPUs (AMD EPYC).", "r²SCAN single point with independent-particle optics, 2 runs (9 atoms, 150 k-points): 9 s (1 k-point for the optics, 17 empty bands) and 2.2 min (28 empty bands) on 4 vCPUs (AMD EPYC).", "Together these used 15 vCPU-minutes."]}}